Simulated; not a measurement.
{"formula": "Cu2Ga2SeS3", "space_group": "C2", "property": "Seebeck coefficient against doping and temperature", "of": {"carriers": "holes"}, "method": {"name": "Boltzmann equation at a constant relaxation time, on r²SCAN's bands with spin–orbit coupling", "program": "The DFT code and BoltzTraP2 26.3.1"}, "notes": ["BoltzTraP2 interpolated the bands from 415 k-points that symmetry leaves distinct, and misses further points near the edges by about 1 meV.", "Each mass is that of one parabolic band with as many holes and the same conductivity or Seebeck coefficient.", "The values without an axis are for grains of all orientations side by side. In so low a symmetry the axes are the conductivity's principal ones, which are found anew at each doping and temperature.", "While one sign of carrier conducts, the coefficient depends on how the relaxation time changes with energy, and not on its length. The second set of values has scattering in proportion to the density of states, which in doped crystals missed measurements by more, nearly always falling short, and sometimes had the wrong sign.", "Doping only moves the Fermi level in the static crystal's bands, which is crude at 10²¹ per cm³. Phonon drag and polarons are left out, and whether the crystal can be so doped or so heated isn't calculated.", "The remaining notes are on the crystal's structure and ground state.", "r²SCAN puts Cu's and Ag's filled d levels too high, so such a compound's gap is typically 0.6 to 1.1 eV too narrow, and can close."], "caution": "Some of these results are doubtful; see the notes after them.", "structure": {"cell": {"a": 11.926, "b": 5.38, "c": 5.397, "beta": 116.67}, "sites": [["Cu", "4c", 0.1324, 0, 0.8679], ["Ga", "4c", 0.1267, 0.4804, 0.3825], ["Se", "2a", 0, 0.7444, 0], ["S", "2b", 0, 0.2353, 0.5], ["S", "4c", 0.2498, 0.2355, 0.2522]], "relaxed_in": "r²SCAN", "starting_structure": "a calculated one from the Open Quantum Materials Database"}, "values": {"net_doping_per_cm3": [1e+18, 1e+19, 1e+20, 1e+21], "seebeck_coefficient_microvolt_per_K": {"300 K": [497, 306, 155, 75], "600 K": [653, 457, 273, 134], "900 K": [711, 540, 347, 176]}, "seebeck_coefficient_with_scattering_by_density_of_states_microvolt_per_K": {"300 K": [392, 203, 65, 23], "600 K": [525, 329, 151, 46], "900 K": [138, 406, 223, 77]}, "seebeck_coefficient_by_axis_microvolt_per_K": {"best conducting": {"300 K": [479, 288, 137, 65], "600 K": [627, 431, 249, 120], "900 K": [695, 517, 325, 163]}, "second": {"300 K": [522, 330, 167, 76], "600 K": [666, 469, 282, 136], "900 K": [717, 547, 353, 180]}, "third": {"300 K": [525, 335, 188, 90], "600 K": [698, 500, 313, 152], "900 K": [733, 570, 375, 191]}}, "conductivity_over_relaxation_time_1e18_per_ohm_m_s": {"300 K": [0.037, 0.36, 3.1, 24], "600 K": [0.028, 0.28, 2.7, 23], "900 K": [0.024, 0.23, 2.3, 20]}, "conductivity_over_relaxation_time_by_axis_1e18_per_ohm_m_s": {"best conducting": {"300 K": [0.065, 0.62, 4.9, 29], "600 K": [0.041, 0.41, 3.8, 27], "900 K": [0.031, 0.3, 2.9, 23]}, "second": {"300 K": [0.029, 0.29, 2.8, 24], "600 K": [0.026, 0.26, 2.5, 22], "900 K": [0.023, 0.22, 2.2, 20]}, "third": {"300 K": [0.016, 0.16, 1.6, 20], "600 K": [0.017, 0.17, 1.7, 19], "900 K": [0.017, 0.17, 1.7, 17]}}, "undoped_seebeck_coefficient_microvolt_per_K": {"600 K": -626, "900 K": -420}, "undoped_seebeck_coefficient_with_scattering_by_density_of_states_microvolt_per_K": {"600 K": -895, "900 K": -588}, "undoped_seebeck_coefficient_by_axis_microvolt_per_K": {"best conducting": {"600 K": -515, "900 K": -376}, "second": {"600 K": -649, "900 K": -428}, "third": {"600 K": -732, "900 K": -461}}, "undoped_conductivity_over_relaxation_time_1e18_per_ohm_m_s": {"600 K": 0.00013, "900 K": 0.0083}, "undoped_conductivity_over_relaxation_time_by_axis_1e18_per_ohm_m_s": {"best conducting": {"600 K": 0.00014, "900 K": 0.0088}, "second": {"600 K": 0.00012, "900 K": 0.0083}, "third": {"600 K": 0.00012, "900 K": 0.0078}}, "undoped_carriers_of_each_sign_per_cm3": {"600 K": 700000000000000.0, "900 K": 5.2e+16}, "fermi_level_below_the_valence_band_top_eV": {"300 K": [-0.08, -0.02, 0.06, 0.21], "600 K": [-0.24, -0.12, 0.01, 0.18], "900 K": [-0.43, -0.25, -0.07, 0.14]}, "conductivity_mass_in_electron_masses": {"300 K": [0.77, 0.79, 0.91, 1.2], "600 K": [1.0, 1.0, 1.1, 1.2], "900 K": [1.2, 1.2, 1.2, 1.4]}, "seebeck_mass_in_electron_masses": {"300 K": [1.0, 1.1, 1.4, 2.6], "600 K": [1.7, 1.7, 1.9, 2.6], "900 K": [2.2, 2.2, 2.3, 2.6]}, "highest_power_factor_over_relaxation_time_1e10_W_per_m_K2_s": {"300 K": 14, "600 K": 41, "900 K": 62}, "doping_at_that_power_factor_per_cm3": {"300 K": 1e+21, "600 K": 1e+21, "900 K": 1e+21}, "seebeck_coefficient_at_that_power_factor_microvolt_per_K": {"300 K": 75, "600 K": 134, "900 K": 176}, "with_a_coefficient_of_at_least_100_microvolt_per_K": {"highest_power_factor_over_relaxation_time_1e10_W_per_m_K2_s": {"300 K": 11}, "doping_at_that_power_factor_per_cm3": {"300 K": 4e+20}, "seebeck_coefficient_at_that_power_factor_microvolt_per_K": {"300 K": 101}}, "gap_of_these_bands_eV": 1.07}, "ground_state": {"method": "r²SCAN", "program": "dft", "energy_above_hull_meV_per_atom": 5, "magnetic_order": "none"}, "notes_on_the_results": {"notes": ["The undoped crystal's own electrons and holes change the coefficient by 10 μV/K or more up to 10¹⁸ per cm³ at 900 K, and the second set's often at heavier doping and lower temperature too. Those values hang on the gap, and on giving electrons and holes the same relaxation time. r²SCAN usually makes a gap too narrow. HSE06 gives these bands a gap of 1.93 eV.", "The bands have a gap of 1.07 eV, against a gap of 1.07 eV without spin–orbit coupling.", "Within 0.3 eV of their top, the valence bands have maxima at Γ (one valley), at Γ (one valley, 0.12 eV lower) and at Γ (one valley, 0.18 eV lower).", "The undoped values hang on the gap, and the coefficient above all on the assumption that electrons and holes have the same relaxation time. At 600 and 900 K they hold only for a perfect crystal, since a real one's defects can outnumber so few carriers. At 600 K the coefficient can be tens of μV/K off, since the sums count no state over 18 kT from the Fermi level. At 300 K the gap is too wide for the sums to give them.", "The highest power factor is sought among the dopings of 10¹⁷ to 10²¹ per cm³ that give the coefficient the carriers' own sign, and leave the Fermi level within 0.5 eV of the gap. At 300, 600 and 900 K it is still rising at one of those limits. At 300 K its coefficient is under 100 μV/K in size, so the carriers' own conduction of heat would leave a poor thermoelectric."], "on_the_method": {"known_error": "In our only tests with gaps over 1 eV in r²SCAN, on three oxides and TiCoSb, whose gaps reach 2.2 eV, it fell short of all 14 measured coefficients, typically by a third."}}, "run_times": {"this_property": ["r²SCAN+SOC single point with band energies, 4 runs (8 atoms, 60 k-points): from 12 s (bands at 14 k-points) to 49 s (bands at 185 k-points) on 16 vCPUs (AMD EPYC), summing to 2.1 min.", "BoltzTraP2, band interpolation and Boltzmann transport (8 atoms, 12 bands, 415 irreducible k-points): 27 s on 4 vCPUs (AMD EPYC).", "BoltzTraP2, band interpolation and search for valleys (8 atoms, 12 bands, 415 irreducible k-points): 24 s on 4 vCPUs (AMD EPYC).", "Together these used 37 vCPU-minutes."]}}